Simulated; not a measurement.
{"formula": "Cu2HgSiTeS3", "space_group": "Cm", "property": "surface energy and band edges", "of": {"face": "(0 0 1)", "terminations": ["half a plane of Cu, with 2 S at 1.13 Å beneath it as cut", "half a plane of Cu, with Te at 1.30 Å beneath it as cut"]}, "method": {"name": "r²SCAN on a slab", "program": "dft"}, "notes": ["The cut leaves half of one plane on each side, and a face that ends in a whole plane can have very different values.", "The cut breaks 9.4 Cu–S (2.31 to 2.33 Å) and 3.1 Cu–Te (2.58 Å) bonds per nm², for the two new faces together.", "The slab's two sides differ, so its energy and stress are their means, and any pair of numbers is in the order of the terminations.", "The slab is bare and stoichiometric. A learned potential (PET-OMat) chose its cut.", "The values leave out spin–orbit coupling.", "The remaining notes are on the crystal's structure and ground state.", "r²SCAN puts Cu's and Ag's filled d levels too high, so such a compound's gap is typically 0.6 to 1.1 eV too narrow, and can close."], "caution": "Some of these results are doubtful; see the notes after them.", "structure": {"cell": {"a": 8.026, "b": 7.975, "c": 6.559, "beta": 125.86}, "sites": [["Cu", "4b", 0, 0.2242, 0], ["Hg", "2a", 0.4974, 0, 0.4831], ["Si", "2a", 0.9566, 0, 0.454], ["Te", "2a", 0.341, 0, 0.7563], ["S", "2a", 0.8876, 0, 0.7272], ["S", "4b", 0.348, 0.2834, 0.2122]], "relaxed_in": "r²SCAN", "starting_structure": "a calculated one from the Open Quantum Materials Database", "slab": {"atoms": 32, "thickness_A": 21.3, "surface_cell": {"a": 5.66, "b": 5.66, "gamma": 90.4}}}, "values": {"mean_surface_energy_J_per_m2": null, "ionisation_energy_eV": null, "electron_affinity_eV": null}, "ground_state": {"method": "r²SCAN", "program": "dft", "energy_above_hull_meV_per_atom": 91, "magnetic_order": "none"}, "notes_on_the_results": {"notes": ["As cut, the slab seems to have an electric field inside, from a polar cut or from charge that passes between its sides, and it wasn't relaxed. Another termination of this face needn't have one. Such a field tilts a slab's levels, and makes its energy depend on its thickness. So its figures are unreliable, and none is given as a value."], "on_the_method": {"known_error": "None applies, since it gives no value."}}, "run_times": {"this_property": ["The learned potential PET-OMat, first guess at the structure, which DFT may not use (8 atoms): 11 s on 4 vCPUs (AMD EPYC).", "The learned potential PET-OMat, screening and relaxations of candidate slabs, 4 runs (at most 128 atoms): from 65 s (1 face) to 7.2 min (13 faces) on 16 vCPUs (AMD EPYC), summing to 12 min.", "r²SCAN single point, 25 runs: from 20 s (16 atoms, 105 k-points) to 5.9 min (80 atoms, 54 k-points, cell with vacuum) on 16 vCPUs (AMD EPYC), summing to 39 min.", "r²SCAN single point, 5 runs: from 18 s to 32 s (both of those: 8 atoms, 175 k-points) on 4 vCPUs (AMD EPYC), summing to 2.2 min.", "r²SCAN relaxation in a fixed cell, 7 runs (cell with vacuum): from 36 s (24 atoms, 16 k-points, 7 steps) to 6.7 min (80 atoms, 24 k-points, 7 steps) on 16 vCPUs (AMD EPYC), summing to 14 min.", "r²SCAN single point with band energies, 2 runs (cell with vacuum): 71 s (40 atoms, 25 k-points, bands at 20 k-points) and 1.7 min (64 atoms, 15 k-points, bands at 17 k-points) on 16 vCPUs (AMD EPYC).", "r²SCAN single point with band energies, 2 runs (8 atoms, bands at 1 k-point): 12 s (80 k-points) and 15 s (5×5×5 k-mesh) on 4 vCPUs (AMD EPYC).", "HSE06 single point with band energies (8 atoms, 80 k-points, bands at 2 k-points): 18 s on 16 vCPUs (AMD EPYC).", "HSE06 single point, 3 runs (cell with vacuum): from 69 s (24 atoms, 9 k-points) to 5.1 min (48 atoms, 8 k-points) on 16 vCPUs (AMD EPYC), summing to 8.9 min.", "Together these used 21 vCPU-hours.", "These runs were for 6 cuts of its faces together."]}}